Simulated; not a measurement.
{"reaction": "AuMe3(PEt3) → AuMe3 + PEt3", "what": "Loss of PEt3 from trimethyl(triethylphosphine)gold as a neutral molecule, in the gas", "ligands": {"Me": "methyl", "PEt3": "triethylphosphine"}, "about": "Each species is calculated as one uncharged molecule in vacuum, in its lowest form found, whatever its form in a real solid, liquid or vapour. Molecules are chosen to fill series, and some have never been made.", "series": ["Loss of L from AuMe3L as a neutral molecule, in the gas"], "method": {"program": "The DFT code, in Gaussian basis sets, with all electrons and scalar relativity (X2C).", "structures": "Shapes, conformers and spins were searched with the learned potential OrbMol-v2. The lowest few of each spin were then relaxed in PBE0-D3(BJ), which also gave the harmonic vibrations. That used x2c-TZVPPall on C and H, and the energies' basis on other atoms.", "energies": "Single points on those structures, each with a search for lower electronic states, in x2c-TZVPPall (quadruple zeta from K on) with added diffuse functions, and with no counterpoise correction. Open shells are unrestricted, and so is a singlet where that lowers it. Each species has the spin that is lowest in ωB97M-V, which is the main method. ωB97M(2) is a double hybrid. Its second-order term can fail badly for a partly filled d shell, above all in the first row.", "CCSD(T)": "On restricted Hartree–Fock orbitals, in x2c-TZVPPall, plus MP2's change on going to x2c-QZVPPall with added diffuse functions. Hf to Hg instead have cc-pwCVTZ-PP and cc-pwCVQZ-PP, with core potentials. The valence is correlated, with any shells just under it, and the rest is frozen. It isn't extrapolated to a complete basis.", "thermal_terms": "An ideal gas at 1 bar, of rigid rotors with PBE0-D3(BJ)'s unscaled harmonic vibrations. The entropy of modes under about 100 cm⁻¹ is damped by Grimme's formula. Only one conformer counts, so entropies and free energies of floppy molecules are rough. All the methods share these terms, and the spin–orbit shift.", "charges_and_bond_orders": "Intrinsic charges and spin populations come from the DFT code's own form of intrinsic atomic orbitals, and bond orders are Wiberg–Mayer indices in similar orbitals.", "spin_orbit_coupling": "Its shift is that of self-consistent two-component PBE0, in a triple-zeta basis with spin–orbit core potentials on heavy atoms. A light degenerate radical has its first-order lowering instead, and a free F, Cl or Br atom has its hydride's shift plus that lowering (an atom's from the DFT code's built-in PBE atom)."}, "check_against_measurements": "On 25 measured binding enthalpies of neutral ligands (mostly CO on transition metals, and amines and ethers on group 13), ωB97M-V is off by a mean of 13 kJ/mol (12%), and misses the marks that were set beforehand. Its changes between like molecules are 52% off, and 23 of the 27 clear ones have the right sign. The other methods' mean errors are PBE0-D3(BJ) 14% (a miss), r²SCAN-D4 17% (a miss), ωB97M(2) 27% (a miss), CCSD(T) 9.9% on 18. CCSD(T)'s leaves out 2 cases with a free Cu atom or opposed spins, withheld by a rule made after this check showed that such values can be far off.", "check_of_the_search": "Of 139 random reactions that were searched again, with 2.5 times the effort and other random starts, 0 of 263 species and 2 of 32 saddles came out over 4 kJ/mol lower. The largest fall in a barrier was 41 kJ/mol (13%). The reaction enthalpies moved by a mean of 0.1 kJ/mol (0.04%). That leaves out 1 whose repeat hadn't ended.", "products_less_reactants": {"enthalpy_at_298_K_kJ_per_mol": {"ωB97M-V": 185.5, "PBE0-D3(BJ)": 190.6, "r²SCAN-D4": 185.9, "ωB97M(2)": 192.5, "CCSD(T)": 182.0}, "agreement": "The 5 values agree on its sign. They span 10 kJ/mol, or 6% of ωB97M-V's.", "its_parts_kJ_per_mol": {"ωB97M-V electronic energy": 195.2, "spin–orbit shift": -0.4, "PBE0-D3(BJ) zero-point energy": -10.5, "heating to 298 K": 1.2}, "PBE0-D3(BJ)_entropy_at_298_K_J_per_mol_K": 191, "ωB97M-V_Gibbs_energy_at_1_bar_kJ_per_mol": {"298 K": 129, "500 K": 89, "700 K": 51}, "D3(BJ)_dispersion's_part_of_PBE0's_value_kJ_per_mol": 33.9}, "the_broken_bond_in_PBE0-D3(BJ)": {"ligand": "PEt3", "distances_Å": {"Au–P": 2.337}, "bond_order": 0.4, "relaxed_force_constant_N_per_m": 160, "ligand's_intrinsic_charge_e": 0.31, "ligand's_Bader_charge_e": 0.41, "electronic_energy_to_part_the_unrelaxed_fragments_kJ_per_mol": 222, "their_relaxation_afterwards_kJ_per_mol": {"the rest": -14, "the ligand": -8}}, "ceilings_on_the_rate": {"method": "A rough ceiling, as no path was searched: the equilibrium constant, times the rate at which the two products would rejoin if every collision of hard spheres 5 Å across did so, and at most kT/h. A barrier to rejoining, a change of spin or the need to line up makes the real rate lower, perhaps by powers of ten. It's the forward rate alone, in the high-pressure limit, so a small molecule at a reactor's pressure can be far slower, and a surface far faster. The rates aren't checked against measurements, and an error of 10 kJ/mol changes one 8-fold at 300 °C. The methods share their entropies, whose error can be tenfold too, and isn't in the spread.", "200 °C": {"log10_of_the_rate_per_s": {"ωB97M-V": -0.8, "PBE0-D3(BJ)": -1.4, "r²SCAN-D4": -0.8, "ωB97M(2)": -1.6, "CCSD(T)": -0.4}, "spread_across_methods_in_powers_of_ten": 1.2, "in_ωB97M-V": {"set_by": "the products' parting", "ΔH_kJ_per_mol": 183, "log10_of_the_prefactor_of_exp(−ΔH/RT)_per_s": 19.5}}, "300 °C": {"log10_of_the_rate_per_s": {"ωB97M-V": 2.7, "PBE0-D3(BJ)": 2.3, "r²SCAN-D4": 2.7, "ωB97M(2)": 2.1, "CCSD(T)": 3.1}, "spread_across_methods_in_powers_of_ten": 1.0, "in_ωB97M-V": {"set_by": "the products' parting", "ΔH_kJ_per_mol": 182, "log10_of_the_prefactor_of_exp(−ΔH/RT)_per_s": 19.3}}, "400 °C": {"log10_of_the_rate_per_s": {"ωB97M-V": 5.2, "PBE0-D3(BJ)": 4.8, "r²SCAN-D4": 5.2, "ωB97M(2)": 4.7, "CCSD(T)": 5.5}, "spread_across_methods_in_powers_of_ten": 0.8, "in_ωB97M-V": {"set_by": "the products' parting", "ΔH_kJ_per_mol": 181, "log10_of_the_prefactor_of_exp(−ΔH/RT)_per_s": 19.2}}}, "species": [{"species": "AuMe3(PEt3)", "name": "trimethyl(triethylphosphine)gold", "formula": "C9H24AuP", "spin": "singlet", "spins_tried": ["singlet", "triplet"], "starts_relaxed": {"by the learned potential": 54, "by DFT, until clearly higher": 4}, "in_PBE0-D3(BJ)": {"bonds_to_the_centre": [{"ligand": "Me", "count": 2, "distances_Å": {"Au–C": 2.107}, "bond_order": 0.5, "relaxed_force_constant_N_per_m": 209, "ligand's_intrinsic_charge_e": -0.44}, {"ligand": "Me", "count": 1, "distances_Å": {"Au–C": 2.064}, "bond_order": 0.58, "relaxed_force_constant_N_per_m": 240, "ligand's_intrinsic_charge_e": -0.32}, {"ligand": "PEt3", "count": 1, "distances_Å": {"Au–P": 2.337}, "bond_order": 0.4, "relaxed_force_constant_N_per_m": 160, "ligand's_intrinsic_charge_e": 0.31}], "angles_degrees": {"C–Au–C": [88, 89, 177], "C–Au–P": [90, 93, 179]}, "centre's_charge_e": {"intrinsic": 0.91, "Bader": 0.32}, "dipole_moment_D": 5.64, "highest_filled_level_eV": -6.09, "orbital_gap_eV": 5.63, "zero_point_energy_kJ_per_mol": 814.8, "entropy_at_298_K_J_per_mol_K": 593, "strongest_harmonic_infrared_bands_[cm⁻¹,km/mol]": [[3023, 104], [3047, 83], [3096, 65], [3128, 106], [3133, 86]], "atoms_Å": "Au 0.000 0.000 0.000; C -1.009 1.403 1.205; H -0.338 1.833 1.948; H -1.415 2.220 0.602; H -1.844 0.937 1.736; C 1.727 0.487 1.019; H 1.637 0.118 2.043; H 1.833 1.572 1.054; H 2.608 0.046 0.554; C 1.107 -1.395 -1.136; H 1.562 -0.886 -1.991; H 1.914 -1.807 -0.529; H 0.522 -2.235 -1.523; C -2.967 -2.343 0.706; C -2.540 -2.240 -0.750; P -1.930 -0.577 -1.186; C -1.664 -0.672 -2.988; C -1.219 0.655 -3.584; C -3.364 0.534 -0.978; C -4.630 0.151 -1.725; H -2.155 -2.047 1.373; H -3.823 -1.701 0.921; H -3.252 -3.366 0.953; H -1.711 -2.921 -0.955; H -3.356 -2.513 -1.425; H -2.575 -1.040 -3.468; H -0.892 -1.430 -3.135; H -0.997 0.545 -4.646; H -0.318 1.020 -3.087; H -1.990 1.421 -3.486; H -3.542 0.601 0.097; H -3.018 1.528 -1.272; H -5.002 -0.827 -1.415; H -5.422 0.877 -1.530; H -4.473 0.121 -2.804"}}, {"species": "AuMe3", "name": "trimethylgold", "formula": "C3H9Au", "spin": "singlet", "spins_tried": ["singlet", "triplet"], "starts_relaxed": {"by the learned potential": 22, "by DFT, until clearly higher": 2}, "in_PBE0-D3(BJ)": {"bonds_to_the_centre": [{"ligand": "Me", "count": 2, "distances_Å": {"Au–C": 2.084}, "bond_order": 0.49, "relaxed_force_constant_N_per_m": 219, "ligand's_intrinsic_charge_e": -0.46}, {"ligand": "Me", "count": 1, "distances_Å": {"Au–C": 2.013}, "bond_order": 0.89, "relaxed_force_constant_N_per_m": 255, "ligand's_intrinsic_charge_e": 0.02}], "angles_degrees": {"C–Au–C": [90, 94, 176]}, "centre's_charge_e": {"intrinsic": 0.9, "Bader": 0.42}, "dipole_moment_D": 0.74, "highest_filled_level_eV": -6.49, "orbital_gap_eV": 3.96, "zero_point_energy_kJ_per_mol": 282.2, "entropy_at_298_K_J_per_mol_K": 374, "strongest_harmonic_infrared_bands_[cm⁻¹,km/mol]": [[505, 136], [3008, 46], [3087, 36], [3092, 36], [3118, 40]], "atoms_Å": "Au 0.000 0.000 0.000; C -0.907 1.196 1.446; H -0.396 1.160 2.411; H -0.978 2.241 1.136; H -1.928 0.822 1.597; C 1.737 0.982 0.265; H 1.510 2.037 0.142; H 2.047 0.755 1.282; H 2.440 0.614 -0.476; C 0.785 -1.257 -1.460; H 1.640 -1.835 -1.098; H 1.098 -0.709 -2.353; H 0.007 -1.970 -1.762"}}, {"species": "PEt3", "name": "triethylphosphine", "formula": "C6H15P", "smiles": "CCP(CC)CC", "spin": "singlet"}], "run_times": ["search over shapes, conformers and spins, with the learned potential OrbMol-v2, 3 runs (13 to 35 atoms): 41 to 332 s each on 4 vCPUs (AMD EPYC, Intel Xeon).", "PBE0-D3(BJ) relaxations and vibrations, in the DFT code (35 atoms): 761 s on 16 vCPUs (AMD EPYC).", "single points in four functionals, with PBE0's charges and bond orders, in the DFT code (35 atoms): 350 s on 16 vCPUs (AMD EPYC).", "PBE0-D3(BJ) relaxations and vibrations, in the DFT code, 2 runs (13 to 22 atoms): 71 to 143 s each on 8 vCPUs (AMD EPYC).", "single points in four functionals, with PBE0's charges and bond orders, in the DFT code, 2 runs (13 to 22 atoms): 69 to 111 s each on 8 vCPUs (AMD EPYC).", "PBE0 single points without and with spin–orbit coupling, in the DFT code (35 atoms): 38 s on 16 vCPUs (AMD EPYC).", "CCSD(T) in a triple-zeta basis, and MP2 in a quadruple-zeta one, in the DFT code (35 atoms): 76 s on one H200.", "PBE0 single points without and with spin–orbit coupling, in the DFT code (13 atoms): 10 s on 4 vCPUs (AMD EPYC).", "CCSD(T) in a triple-zeta basis, and MP2 in a quadruple-zeta one, in the DFT code, 2 runs (13 to 22 atoms): 94 to 247 s each on 16 vCPUs (AMD EPYC).", "PBE0 single points without and with spin–orbit coupling, in the DFT code (22 atoms): 8 s on 8 vCPUs (AMD EPYC).", "PBE0-D3(BJ) single points of the two unrelaxed fragments, in the DFT code (13 atoms): 15 s on 8 vCPUs (AMD EPYC)."]}